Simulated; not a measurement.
{"formula": "SrCuAlTe3", "space_group": "P2_1/m", "property": "spin–orbit splittings at the band edges", "method": {"name": "r²SCAN with spin–orbit coupling", "program": "dft", "known_error": "In our tests on 11 semiconductors with no atom heavier than tellurium, r²SCAN's split-off energies were typically 5% under the measured ones (in Carrier and Wei, arXiv:cond-mat/0403409), while its gaps are usually too narrow, and its spin splittings have had only one test against measurement (Sakano et al., arXiv:1205.3005)."}, "notes": ["The bands, and so the gap, were made self-consistent with spin–orbit coupling, with no atom moved.", "The crystal has an inversion, which with time reversal keeps every level twofold, so no band's spins are split.", "Coordinates of k are in the reciprocal axes of the conventional cell.", "The remaining notes are on the crystal's structure and ground state.", "r²SCAN+rVV10 puts Cu's and Ag's filled d levels too high, so such a compound's gap is typically 0.6 to 1.1 eV too narrow, and can close."], "caution": "Some of these results are doubtful; see the notes after them.", "structure": {"cell": {"a": 8.704, "b": 4.194, "c": 9.283, "beta": 104.35}, "sites": [["Sr", "2e", 0.1834, 0.25, 0.2542], ["Cu", "2e", 0.061, 0.25, 0.5691], ["Al", "2e", 0.6647, 0.25, 0.1498], ["Te", "2e", 0.1201, 0.25, 0.8664], ["Te", "2e", 0.5583, 0.25, 0.8473], ["Te", "2e", 0.7553, 0.25, 0.4566]], "relaxed_in": "r²SCAN+rVV10", "starting_structure": "a calculated one from the Open Quantum Materials Database"}, "values": {"r²SCAN_gap_without_the_coupling_eV": 0.47, "r²SCAN_gap_with_the_coupling_eV": 0.43, "valence_top_at": "Γ", "conduction_bottom_at": "zone-boundary point k = (0, 0, 0.5)", "valence_spin_splitting_meV": 0, "valence_spin_splitting_coefficient_α_eV_Å": 0, "conduction_spin_splitting_meV": 0, "conduction_spin_splitting_coefficient_α_eV_Å": 0}, "ground_state": {"method": "r²SCAN+rVV10", "program": "dft", "energy_above_hull_meV_per_atom": 93, "magnetic_order": "none"}, "notes_on_the_results": {"notes": ["Without the coupling, the valence edge at Γ has three levels within 926 meV. With it, the second pair of levels there lies 607 meV lower than the first, and the third 1.10 eV lower. The closest fit to one threefold level has a split-off energy of 513 meV. That doesn't count as a value, since levels so far apart may be unrelated, and fit by chance.", "Without the coupling, the conduction edge isn't a threefold level that lies clear of the other bands, so it gets no split-off energy."]}, "run_times": {"this_property": ["r²SCAN single point, 2 runs (12 atoms): 10 s (30 k-points) and 25 s (120 k-points) on 4 vCPUs (AMD EPYC).", "r²SCAN single point with band energies, 2 runs (12 atoms, 72 k-points): 13 s (bands at 34 k-points) and 14 s (bands at 141 k-points) on 16 vCPUs (AMD EPYC).", "r²SCAN+SOC single point with band energies (12 atoms, 48 k-points, with a search for the band edges over many further k-points): 20 s on 16 vCPUs (AMD EPYC).", "Together these used 15 vCPU-minutes."]}}